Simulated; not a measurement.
{"formula": "Ba2MnNpS6", "space_group": "C2/m", "property": "magnetic ground state among collinear orders", "method": {"name": "r²SCAN", "program": "dft", "known_error": "On compounds of Ce, Yb and the actinides in our tests, it told rightly whether a magnet has a net moment or is an antiferromagnet in 29 of 41, and gave moments to 30 of 43 that have no magnetic order."}, "notes": ["The moments are spins alone, and a site's is that within a sphere whose radius is about 0.4 of its atom's shortest bond.", "A label such as S1 counts that element's sites, in the structure's order.", "The values with spin–orbit coupling rest on a further run, with no atom moved and the spins started along c. All the others leave it out. A small change in an actinide's spin doesn't show that the coupling matters little.", "A partly filled 5f shell has several states in r²SCAN, and a calculation can end in one that is up to 0.1 eV per atom above the lowest, with another gap and another ranking of the magnetic orders.", "The moments on neptunium are the spins alone, without the orbital moment, which opposes the spin and is usually as large or larger. The real moments on neptunium, and their order, may be quite different, or they may vanish.", "The fillings of the 5f orbitals in these states weren't compared, so some of the difference between them may not be a coupling of the spins.", "r²SCAN puts the filled 5f levels of neptunium too high and the empty ones too low, so the real gap may be much wider than r²SCAN's.", "The ground state's two gaps alone don't show whether spin–orbit coupling has inverted the bands."], "caution": "Some of these results are doubtful; see the notes after them.", "structure": {"cell": {"a": 12.157, "b": 6.987, "c": 7.124, "beta": 125.73}, "sites": [["Ba", "4i", 0.2524, 0, 0.7556], ["Mn", "2a", 0, 0, 0], ["Np", "2d", 0, 0.5, 0.5], ["S", "4i", 0.2448, 0, 0.3021], ["S", "8j", 0.0301, 0.2453, 0.7838]], "relaxed_in": "r²SCAN", "starting_structure": "a calculated one from the Alexandria database"}, "values": {"magnetic_order": "ferromagnetic", "kind_of_order_is_decided_in_this_method": true, "net_moment_μB_per_formula_unit": 6.0, "magnetisation_T": 0.28, "site_moments_μB": {"Mn": 3.87, "Np": 2.2, "S1": -0.08, "S2": -0.08}, "with_spin_orbit": {"sizes_of_spin_moments_μB": {"Mn": 3.88, "Np": 2.01}, "net_spin_moment_μB_per_formula_unit": 5.9}, "without_it_on_the_same_k_points": {"sizes_of_spin_moments_μB": {"Mn": 3.87, "Np": 2.21}, "net_spin_moment_μB_per_formula_unit": 6.0}, "list_of_orders": [{"order": "parallel spins", "energy_meV_per_magnetic_atom": 0}, {"order": "spins opposed in half of the Mn–Np pairs at 4.93 Å, none at 4.99 Å and none of the Mn–Mn pairs at 6.99 Å", "energy_meV_per_magnetic_atom": 34}, {"order": "spins opposed in all of the Mn–Np pairs at 4.93 Å, none at 4.99 Å and none of the Mn–Mn pairs at 6.99 Å", "energy_meV_per_magnetic_atom": 58}]}, "ground_state": {"method": "r²SCAN", "program": "dft", "energy_above_hull_meV_per_atom": 41}, "notes_on_the_results": {"notes": ["By their coarse meshes of k-points, the list's energies can be several meV off.", "The pairs that S bridges at over 140° are Mn–S–Np at 4.93 Å (161°) and 4.99 Å (166°).", "This is the lowest state found from ten collinear starts. The list's distances and energies, per Mn or Np atom, are from rougher runs with fewer k-points, on the structure relaxed from parallel spins. With the two compared states relaxed and with the full k-points, the best other state of short period (spins opposed in all of the Mn–Np pairs at 4.93 Å, none at 4.99 Å and none of Mn–Mn at 6.99 Å) lies 51 meV per Mn or Np atom higher. An order that turns over less often, as with two layers up and two down, or unevenly, as with one spin in four, lies closer to parallel spins, at +34 meV per Mn or Np atom in the rougher runs, but isn't counted as the best other state. The list leaves out further states, from +62 up."]}}